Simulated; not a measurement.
{"step": "N2H4* → NH2NH* + H*", "covered_by": "Cl*, 10 in the cell, or 8.9 a nm²", "face": "Mo(110)", "about": "Part of a network of reactions for the thermal atomic layer deposition of Mo on itself. The slab was cut from the crystal at rev-vdW-DF2's lattice (a = 3.149 Å), and is 6.7 Å thick, with its lowest 50% of atoms held. In rev-vdW-DF2's tests of this slab with Cl, CO and an adatom, a finer k-mesh than the energies' moved an energy of adsorption by up to 0.03 eV (1.5%), a wider cell (where the site was the same) by 0.02 eV (0.8%), and more held layers by 0.02 eV (0.9%), where the percentages are of those energies' mean size. ", "method": "Plane-wave PAW DFT in our DFT code. rev-vdW-DF2 made the structures and vibrations, from starts that learned potentials proposed, and r²SCAN+rVV10, optB88-vdW and RPBE are single points on those structures. optB88-vdW is close kin to rev-vdW-DF2, so their agreement shows little. RPBE has no dispersion, so it binds large fragments too weakly, to the slab and to each other. A star marks what is adsorbed. Energies are electronic, with no zero-point energy unless they say so. PET-MAD ran with D3 dispersion. The slab is Mo64, with its lowest 32 atoms held, in a cell of 1.12 nm² by 25 Å, with a dipole correction. Its k-mesh is 2×2 shifted for structures and 3×3 for energies, which are extrapolated from a Gaussian smearing of 0.2 eV. Each energy had a search for lower electronic states. rev-vdW-DF2's also tested for a magnet, and the other methods have spin only where it found one. In a bond or a structure the slab's atoms are marked (s) and the layer's (l), and z is from the slab's highest atom under the layer alone. Atoms count as bonded within 1.22 times the sum of their covalent radii plus 0.1 Å, and hollows of different stacking aren't told apart. Wavenumbers are with the slab held still, so by the reduced mass the stretch of a bond to one of its atoms is too low, by up to about half where that atom is much the lighter. The layer is held still too, so the stretch of a heavy atom's bond to one of its light atoms can be several times too low. The layer's copies are spectators, and whatever the equation names is added to them. Every structure has that same count, which stay whole on the slab but are arranged anew, and its energy is taken against the layer alone, as its own search arranged it, which needn't be the lowest way. What is added can squeeze the spectators into the rest of a small cell, which can cost more than on a wide face at this coverage. Only a metal atom that is added, bare or in a complex, may bond to spectators, and not if one of its ligands is their like. Any other bond to one counts as another species, and so as another step. Whether such a layer would form, or last at a process's temperature, isn't tested here. Each reactant and product is at its lowest found, in a cell of its own with the whole layer.", "the_layer_alone_in_rev-vdW-DF2": {"copies_by_their_bonds": {"Cl to 3 Mo": 10}}, "search": "The learned potential PET-MAD began 18 scans and 40 guesses with the bonds half made, tried tops in 112 further arrangements of the spectators, and refined the lowest. DFT tried 3 of its lowest paths, and a lower one may exist. Moves between sites, of the spectators too, are taken to be faster than the step.", "known_errors": ["Against 15 barriers of small molecules on Ru, Rh, Ir and NiAl, derived from measurements (three are those of functionals that match molecular beams, one of them RPBE), the mean absolute error was 0.41 eV (46% of the mean size) in rev-vdW-DF2, 0.50 (55%) in r²SCAN+rVV10, 0.35 (39%) in optB88-vdW and 0.16 (18%) in RPBE. On average rev-vdW-DF2 put the 7 from the gas 0.56 eV (77%) too low, the 5 splittings on the surface 0.29 eV (31%) too low and the 3 recombinations 0.28 eV (22%) too high. In rev-vdW-DF2, 29 differences between them of over 0.2 eV (0.87 on average) were 58% off, and 86% had the right sign. So rev-vdW-DF2 missed our pass mark (0.2 eV and 25%, with differences under 50% off and 85% right in sign). RPBE met it. Trends between faces are barely tested. No measured case had a halogen, a precursor or a large ligand, or was on Mo or a silicide.", "That check is of clean faces. Among spectators only two values were checked, water's binding among O on Ru and CO's barrier to burning among O on Rh (with 0.44 of a layer, against the measured 0.5), and the mean absolute error was 0.18 eV (20% of the mean size) in rev-vdW-DF2, 0.33 (37%) in r²SCAN+rVV10, 0.18 (21%) in optB88-vdW and 0.27 (30%) in RPBE. These are too few for a pass.", "A lower arrangement may exist. A fragment that is no step's reactant has seldom had such a start.", "Of 161 random states and tops on covered faces, a search twice as long from another seed found one lower by over 0.1 eV for 29 (18%), by 1.12 eV at most, and only a higher one for 25. It found one for 1 of the 2 that had none.", "In 14 random cases with no spin in the narrower cells, VASP's r²SCAN+rVV10 gave the saddles' heights over their two ends within 0.008 eV of this program's on average (1.0% of their mean size), and 0.04 eV at worst."], "outcome": "The top is a saddle that was converged on DFT's forces, with a negative curvature along its mode. DFT relaxations from its two sides gave the structures before and after it. Those could stop at 0.05 eV/Å, so either may be a shelf and no true minimum.", "top_above_the_reactants_eV": {"covered": {"rev-vdW-DF2": 1.0, "r²SCAN+rVV10": 0.93, "optB88-vdW": 1.16, "RPBE": 1.22, "range": "0.29 eV, 27% of their mean size (0.23 eV without RPBE)"}, "clean": {"rev-vdW-DF2": 0.58, "r²SCAN+rVV10": 0.59, "optB88-vdW": 0.63, "RPBE": 0.69}}, "top_above_the_free_molecule_eV": {"covered": {"rev-vdW-DF2": 0.55, "r²SCAN+rVV10": 0.45, "optB88-vdW": 0.67, "RPBE": 1.98, "range": "1.53 eV, 168% of their mean size (0.22 eV without RPBE)", "signs": "agree"}, "clean": {"rev-vdW-DF2": -1.15, "r²SCAN+rVV10": -1.29, "optB88-vdW": -1.09, "RPBE": -0.22}}, "top_above_the_products_eV": {"covered": {"rev-vdW-DF2": 1.51, "r²SCAN+rVV10": 1.63, "optB88-vdW": 1.54, "RPBE": 1.43, "range": "0.20 eV, 13% of their mean size (0.12 eV without RPBE)"}, "clean": {"rev-vdW-DF2": 1.83, "r²SCAN+rVV10": 1.93, "optB88-vdW": 1.87, "RPBE": 1.81}}, "reaction_energy_eV": {"covered": {"rev-vdW-DF2": -0.51, "r²SCAN+rVV10": -0.7, "optB88-vdW": -0.38, "RPBE": -0.21, "range": "0.49 eV, 109% of their mean size (0.32 eV without RPBE)", "signs": "agree"}, "clean": {"rev-vdW-DF2": -1.25, "r²SCAN+rVV10": -1.34, "optB88-vdW": -1.24, "RPBE": -1.12}}, "rise_of_the_top_from_the_clean_face_eV": {"rev-vdW-DF2": 1.7, "r²SCAN+rVV10": 1.74, "optB88-vdW": 1.76, "RPBE": 2.2, "range": "0.50 eV, 27% of their mean size (0.06 eV without RPBE)", "signs": "agree"}, "rates": {"about": "By transition-state theory, at kT/h over the highest in free energy of the top and the two sides, with no tunnelling, diffusion or count of equivalent paths. Where two fragments meet, a constant is per site, and is to be multiplied by both coverages. The adsorbate's atoms vibrate harmonically on a rigid slab, with imaginary modes and those under 50 cm⁻¹ raised to that, which understates the entropy of what is loosely bound. They leave out the layer's own vibrations and the entropy of its arrangements.", "°C": [200, 300, 400], "forward": {"rev-vdW-DF2_zero_point_change_to_the_top_eV": -0.2, "rev-vdW-DF2_prefactor_over_the_top_at_300_°C_per_s": "9.8e+12", "log10_rate_constant_per_s": {"rev-vdW-DF2": [4.4, 6.0, 7.1], "r²SCAN+rVV10": [5.2, 6.6, 7.6], "optB88-vdW": [2.7, 4.5, 5.9], "RPBE": [2.1, 4.1, 5.4], "range": [3.1, 2.5, 2.2], "range_without_RPBE": [2.5, 2.1, 1.7]}}, "backward": {"rev-vdW-DF2_zero_point_change_to_the_top_eV": -0.06, "rev-vdW-DF2_prefactor_over_the_top_at_300_°C_per_s": "1.5e+13", "log10_rate_constant_per_s": {"rev-vdW-DF2": [-2.4, 0.4, 2.3], "r²SCAN+rVV10": [-3.7, -0.7, 1.5], "optB88-vdW": [-2.7, 0.1, 2.1], "RPBE": [-1.4, 1.2, 3.0], "range": [2.3, 1.9, 1.5], "range_without_RPBE": [1.3, 1.1, 0.8]}}, "from_the_gas": {"about": "Of an ideal gas that is trapped at every collision, and then either leaves or takes this step, on 15 sites a nm². It assumes a free way to where the path begins, which may be a ready hole in the layer, so the real chance may be orders of magnitude lower.", "collisions_per_site_and_s_at_10_Pa": [14000.0, 13000.0, 12000.0], "log10_chance_per_collision_if_the_way_in_is_free": {"rev-vdW-DF2": [-9.9, -9.0, -8.3], "r²SCAN+rVV10": [-8.9, -8.2, -7.6], "optB88-vdW": [-11.2, -10.1, -9.2], "RPBE": [-25.1, -21.6, -19.0], "range": [16.2, 13.4, 11.4], "range_without_RPBE": [2.3, 1.9, 1.6]}}}, "in_rev-vdW-DF2": {"apart": {"N2H4*": "N to 1 Mo (×2)", "H*": "H to 3 Mo", "NH2NH*": "N to 2 Mo; N to 1 Mo"}, "along_the_path": {"before": {"eV_against_the_top_on_the_structures_mesh": -0.64, "parting_N1–H3_Å": 1.03, "bonded": "N to 1 Mo (×2)"}, "top": {"eV_against_the_top_on_the_structures_mesh": 0.0, "parting_N1–H3_Å": 1.34, "bonded": "N to 2 Mo; H to 2 Mo; N to 1 Mo"}, "after": {"eV_against_the_top_on_the_structures_mesh": -0.88, "parting_N1–H3_Å": 2.2, "bonded": "N to 2 Mo; H to 2 Mo; N to 1 Mo"}}, "at_the_top": {"bonds_to_the_slab_Å": {"N1–Mo(s)": [2.26, 2.58], "H3–Mo(s)": [1.93, 2.15], "N4–Mo(s)": [2.27]}, "own_bonds_Å": {"N1–H2": 1.04, "N1–H3": 1.34, "N1–N4": 1.44, "N4–H5": 1.03, "N4–H6": 1.03}, "bader_charge_e": -0.26, "bader_charges_e": {"N1": -0.7, "H2": 0.36, "H3": 0.03, "N4": -0.74, "H5": 0.39, "H6": 0.4}, "work_function_eV": {"the_layer_alone": 4.63, "with_it": 4.09}, "wavenumbers_cm-1": "1275i 177 315 333 373 410 606 730 924 1022 1058 1206 1284 1494 1547 3203 3267 3349", "to_the_nearest_spectators_Å": ["H6–Cl(l) 2.25", "H5–Cl(l) 2.27", "H3–Cl(l) 2.68"], "structure_Å": "N1 0.00 0.00 1.68; H2 0.11 0.52 2.57; H3 1.12 -0.41 1.07; N4 -0.42 -1.36 1.89; H5 0.27 -1.90 2.44; H6 -1.34 -1.37 2.35; Mo(s) 1.31 0.87 -0.36; Mo(s) -1.31 0.86 0.06; Mo(s) 2.27 -1.64 -0.26; Mo(s) -0.50 -1.73 -0.35; Cl(l) -2.95 0.12 1.83; Cl(l) 1.86 -3.32 1.66; Cl(l) 3.69 -0.76 1.73"}}, "notes": ["In RPBE the reactant lies above the free molecule at this structure, so barriers and rates from that state mean little there."], "run_times": ["a search for a fragment's layers with the learned potential PET-MAD (80 atoms): 1,005 s on 16 vCPUs (AMD EPYC).", "anneals by molecular dynamics, and relaxations with a learned potential, and not DFT (74 atoms): 76 s on one shared H100.", "relaxations with a learned potential, and not DFT (74 atoms): 2 s on one shared H100.", "rev-vdW-DF2 relaxation of a slab in our DFT code, 5 runs (74 atoms): 46 to 94 s each on 16 vCPUs (AMD EPYC, Intel Xeon).", "rev-vdW-DF2 single point on a slab in our DFT code, with a search for lower electronic states, 4 runs (74 to 80 atoms): 24 to 526 s each on 16 vCPUs (AMD EPYC).", "a search for a fragment's poses with the learned potential PET-MAD (70 atoms): 176 s on 16 vCPUs (AMD EPYC).", "a search for a step's saddles with the learned potential PET-MAD, 2 runs (70 to 80 atoms): 1,137 to 1,727 s each on 16 vCPUs (AMD EPYC, Intel Xeon).", "a search for a fragment's poses among spectators with the learned potential PET-MAD (80 atoms): 340 s on 16 vCPUs (Intel Xeon).", "rev-vdW-DF2 search for a saddle and its ends in our DFT code, with the learned potential PET-MAD choosing the steps (80 atoms): 863 s on 16 vCPUs (AMD EPYC).", "r²SCAN+rVV10 single point on a slab in our DFT code, with a search for lower electronic states, 2 runs (74 to 80 atoms): 152 to 228 s each on 16 vCPUs (AMD EPYC).", "optB88-vdW single point on a slab in our DFT code, with a search for lower electronic states, 2 runs (74 to 80 atoms): 42 to 91 s each on 16 vCPUs (AMD EPYC, Intel Xeon).", "RPBE single point on a slab in our DFT code, with a search for lower electronic states, 2 runs (74 to 80 atoms): 41 to 50 s each on 16 vCPUs (AMD EPYC).", "rev-vdW-DF2 force constants of an adsorbate by finite differences in our DFT code (80 atoms): 1,280 s on 16 vCPUs (Intel Xeon)."]}